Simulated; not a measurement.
{"series": "Adatoms on Al(111) with Pb in a quarter of its top layer", "what_changes": "the adatom", "about": "These values are gathered from the members' own records, and the series may have further members that aren't given here. A pair of members is compared in the methods that have both. The methods disagree on it if two put it in opposite orders, each by more than any stated margin, and it's otherwise too close to tell if one is within that margin. Signs are counted likewise. A percentage is null where the mean size is within the margin. Agreement between methods doesn't show that they're right.", "quantities": [{"quantity": "barrier for hopping, in the easiest direction, in eV", "methods_and_checks": ["Plane-wave PAW in the DFT code. Sites and paths were searched on a learned potential that was corrected to each member's first method, and were converged in every semilocal one, while any hybrid's values are single points. A barrier for hopping is the highest saddle on the lowest route that was found from the adatom's lowest site to a copy of it, less that site's energy. On flat faces, mostly of metals, r²SCAN+rVV10's barriers have a median error of 26% against 87 measurements, which misses our mark of 20%. No strained, capped, alloyed or partly covered metal was among them."], "members": [{"member": "Al", "note": "Its own record lists a doubt, and the adatom is only metastable on the surface. A rearranged structure has an adsorption energy of -3.52 eV in r²SCAN+rVV10.", "PBEsol": 0.606}, {"member": "Cu", "note": "Its own record lists a doubt, and the adatom is only metastable on the surface. A rearranged structure has an adsorption energy of -4.28 eV in r²SCAN+rVV10.", "r²SCAN+rVV10": 0.783, "PBEsol": 0.728, "RPBE": 0.642}, {"member": "Mo", "note": "Its own record lists a doubt, and the adatom is only metastable on the surface. A rearranged structure has an adsorption energy of -6.44 eV in r²SCAN+rVV10.", "r²SCAN+rVV10": 0.841, "PBEsol": 0.744, "RPBE": 0.749}], "agreement": {"margin": 0.02, "all methods": {"on_each_member's_sign": {"agree": 2, "disagree": 0}, "on_each_pair's_order": {"agree": 0, "disagree": 0, "too_close_to_tell": 1}}, "r²SCAN+rVV10 against PBEsol": {"on_each_member's_sign": {"agree": 2, "disagree": 0}, "on_each_pair's_order": {"agree": 0, "disagree": 0, "too_close_to_tell": 1}, "mean_difference": 0.076, "mean_absolute_difference_as_percent_of_the_mean_size": 10.3, "mean_absolute_difference_in_changes_between_members_as_percent_of_their_mean_size": null}, "RPBE against PBEsol": {"on_each_member's_sign": {"agree": 2, "disagree": 0}, "on_each_pair's_order": {"agree": 0, "disagree": 0, "too_close_to_tell": 1}, "mean_difference": -0.0405, "mean_absolute_difference_as_percent_of_the_mean_size": 6.2, "mean_absolute_difference_in_changes_between_members_as_percent_of_their_mean_size": null}}}, {"quantity": "barrier for exchange with a surface atom, in eV", "methods_and_checks": ["Plane-wave PAW in the DFT code. Sites and paths were searched on a learned potential that was corrected to each member's first method, and were converged in every semilocal one, while any hybrid's values are single points. In an exchange the adatom takes a surface atom's place, and that atom becomes the adatom. On flat faces, mostly of metals, r²SCAN+rVV10's barriers have a median error of 26% against 87 measurements, which misses our mark of 20%. No strained, capped, alloyed or partly covered metal was among them."], "members": [{"member": "Al", "note": "Its own record lists a doubt, and the adatom is only metastable on the surface. A rearranged structure has an adsorption energy of -3.52 eV in r²SCAN+rVV10.", "r²SCAN+rVV10": 0.556, "PBEsol": 0.575, "RPBE": 0.522}, {"member": "Cu", "note": "Its own record lists a doubt, and the adatom is only metastable on the surface. A rearranged structure has an adsorption energy of -4.28 eV in r²SCAN+rVV10.", "r²SCAN+rVV10": 0.5, "PBEsol": 0.537, "RPBE": 0.457}], "agreement": {"margin": 0.02, "all methods": {"on_each_member's_sign": {"agree": 2, "disagree": 0}, "on_each_pair's_order": {"agree": 1, "disagree": 0}}, "PBEsol against r²SCAN+rVV10": {"on_each_member's_sign": {"agree": 2, "disagree": 0}, "on_each_pair's_order": {"agree": 1, "disagree": 0}, "mean_difference": 0.028, "mean_absolute_difference_as_percent_of_the_mean_size": 5.3, "mean_absolute_difference_in_changes_between_members_as_percent_of_their_mean_size": 32.1}, "RPBE against r²SCAN+rVV10": {"on_each_member's_sign": {"agree": 2, "disagree": 0}, "on_each_pair's_order": {"agree": 1, "disagree": 0}, "mean_difference": -0.0385, "mean_absolute_difference_as_percent_of_the_mean_size": 7.3, "mean_absolute_difference_in_changes_between_members_as_percent_of_their_mean_size": 16.1}}}, {"quantity": "adsorption energy, in eV", "methods_and_checks": ["Plane-wave PAW in the DFT code. Sites and paths were searched on a learned potential that was corrected to each member's first method, and were converged in every semilocal one, while any hybrid's values are single points. An adsorption energy is from the clean slab and the free atom, and is negative where the atom binds. Against 26 measured adsorption energies of metal atoms, nearly all on metals, r²SCAN+rVV10's median error is 26% (0.53 eV; always guessing the measured median gives 15%), and it binds too strongly in 21. That misses our mark of 10%."], "members": [{"member": "Al", "note": "Its own record lists a doubt, and the adatom is only metastable on the surface. A rearranged structure has an adsorption energy of -3.52 eV in r²SCAN+rVV10.", "r²SCAN+rVV10": -2.961, "PBEsol": -3.084, "RPBE": -2.525}, {"member": "Co", "note": "Its own record lists a doubt, and the adatom is only metastable on the surface. A rearranged structure has an adsorption energy of -5.51 eV in r²SCAN+rVV10.", "r²SCAN+rVV10": -3.686, "PBEsol": -4.883, "RPBE": -3.642}, {"member": "Cu", "note": "Its own record lists a doubt, and the adatom is only metastable on the surface. A rearranged structure has an adsorption energy of -4.28 eV in r²SCAN+rVV10.", "r²SCAN+rVV10": -3.367, "PBEsol": -3.377, "RPBE": -2.575}, {"member": "Mo", "note": "Its own record lists a doubt, and the adatom is only metastable on the surface. A rearranged structure has an adsorption energy of -6.44 eV in r²SCAN+rVV10.", "r²SCAN+rVV10": -3.464, "PBEsol": -4.549, "RPBE": -3.375}, {"member": "W", "note": "Its own record lists a doubt, and the adatom is only metastable on the surface. A rearranged structure has an adsorption energy of -7.78 eV in r²SCAN+rVV10.", "r²SCAN+rVV10": -4.772, "PBEsol": -5.652, "RPBE": -4.458}], "agreement": {"margin": 0.02, "all methods": {"on_each_member's_sign": {"agree": 5, "disagree": 0}, "on_each_pair's_order": {"agree": 10, "disagree": 0}}, "PBEsol against r²SCAN+rVV10": {"on_each_member's_sign": {"agree": 5, "disagree": 0}, "on_each_pair's_order": {"agree": 10, "disagree": 0}, "mean_difference": -0.659, "mean_absolute_difference_as_percent_of_the_mean_size": 18.1, "mean_absolute_difference_in_changes_between_members_as_percent_of_their_mean_size": 84.6}, "RPBE against r²SCAN+rVV10": {"on_each_member's_sign": {"agree": 5, "disagree": 0}, "on_each_pair's_order": {"agree": 10, "disagree": 0}, "mean_difference": 0.335, "mean_absolute_difference_as_percent_of_the_mean_size": 9.2, "mean_absolute_difference_in_changes_between_members_as_percent_of_their_mean_size": 46.8}}}]}